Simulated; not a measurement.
{"formula": "Mg2Ga8Al", "space_group": "P4/mmm", "property": "electric field gradients and quadrupole couplings", "method": {"name": "r²SCAN", "program": "dft", "known_error": "In our tests on 74 crystals, 83 quadrupole couplings of various elements lay typically 10% from the measured ones, and within 25% four times in five, though small ones can be far off."}, "notes": ["The gradients are for atoms at rest. Vzz is the tensor's principal value of largest size. A coupling is the size of eQVzz/h, for the isotope's tabulated quadrupole moment Q (Stone, IAEA, INDC(NDS)-0833, 2021). A site's number counts its element's sites in the structure's order."], "caution": "Some of these results are doubtful; see the notes after them.", "values": {"sites": {"Mg": {"Vzz_1e21_V_per_m2": 0.12, "asymmetry": 0.0, "isotope": "25Mg", "quadrupole_coupling_size_MHz": 0.554, "highest_NQR_line_MHz": 0.166}, "Ga1": {"Vzz_1e21_V_per_m2": 2.74, "asymmetry": 0.65, "isotope": "69Ga", "quadrupole_coupling_size_MHz": 11.3, "highest_NQR_line_MHz": 6.06}, "Ga2": {"Vzz_1e21_V_per_m2": 2.79, "asymmetry": 0.0, "isotope": "69Ga", "quadrupole_coupling_size_MHz": 11.5, "highest_NQR_line_MHz": 5.77}, "Ga3": {"Vzz_1e21_V_per_m2": 3.73, "asymmetry": 0.65, "isotope": "69Ga", "quadrupole_coupling_size_MHz": 15.4, "highest_NQR_line_MHz": 8.23}, "Al": {"Vzz_1e21_V_per_m2": -0.1, "asymmetry": 0.0, "Vzz_axis": "along c", "isotope": "27Al", "quadrupole_coupling_size_MHz": 0.351, "highest_NQR_line_MHz": 0.105}}}, "structure": {"cell": {"a": 4.091, "c": 11.937}, "sites": [["Mg", "2g", 0, 0, 0.3275], ["Ga", "2e", 0, 0.5, 0.5], ["Ga", "2h", 0.5, 0.5, 0.317], ["Ga", "4i", 0, 0.5, 0.1484], ["Al", "1a", 0, 0, 0]], "relaxed_in": "r²SCAN", "starting_structure": "a calculated one from the Alexandria database"}, "ground_state": {"method": "r²SCAN", "program": "dft", "energy_above_hull_meV_per_atom": 90, "magnetic_order": "none"}, "notes_on_the_results": {"notes": ["At Al, a coarser mesh of k-points changes the gradient by 24%.", "By Löwdin's projections, Al's p orbital along the axis of Vzz holds 0.65 electrons, and the two across it 0.65 each on average. These counts move charge from anions to cations, so they compare only between sites with like neighbours, and to about 0.03 electron. In our tests an imbalance of under 0.2 electron followed the gradient poorly.", "At Mg, Ga1, Ga2 and Ga3, a coarser mesh of k-points may change the gradient by up to a quarter, or by 0.04 × 10²¹ V/m² where it is small."]}, "run_times": {"this_property": ["r²SCAN single point with electric field gradients (11 atoms, 968 k-points): 9 s on 16 vCPUs (AMD EPYC).", "r²SCAN single point with electric field gradients (11 atoms, 432 k-points): 12 s on 4 vCPUs (AMD EPYC).", "r²SCAN single point (11 atoms, 432 k-points): 21 s on 4 vCPUs (AMD EPYC).", "Together these used 4.6 vCPU-minutes."]}}